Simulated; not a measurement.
{"formula": "ZnInPS", "space_group": "R3m", "property": "refractive index and optical absorption", "method": {"name": "r²SCAN by independent particles, moved to HSE06's gap, without excitons, local fields, phonons or spin–orbit coupling", "program": "dft", "known_error": "In our tests on 54 crystals with direct gaps over 1.2 eV, it missed the refractive index measured below the gap by 3% on average, while Abbe numbers were about a quarter too high, and absorption near the edge was often only half the measured."}, "notes": ["The onsets share the error of HSE06's gap. In our tests on 150 semiconductors to which it gave 1 to 4 eV, HSE06 missed the measured gap by 0.3 eV on average, and was up to about 1 eV too narrow in ionic ones.", "The remaining notes are on the crystal's structure and ground state.", "The gap in r²SCAN is typically 20 to 30% too narrow, by our tests."], "caution": "Some of these results are doubtful; see the notes after them.", "values": {"refractive_index_at_long_wavelengths": 2.64, "electronic_permittivity": 6.95, "refractive_index_at_589_nm": 2.88, "refractive_index_at_589_nm_by_polarisation": {"across c": 2.86, "along c": 2.91}, "birefringence_at_long_wavelengths": 0.029, "birefringence_at_589_nm": 0.043, "abbe_number": null, "onset_of_direct_absorption_at_1_per_μm_eV": 1.84, "onset_above_band_gap_eV": 0.15, "onset_of_direct_absorption_at_10_per_μm_eV": 3.28, "direct_absorption_at_589_nm_per_μm": 1.5, "efficiency_of_an_ideal_solar_cell_0.5_μm_thick_by_direct_absorption_percent": 22.9}, "structure": {"cell": {"a": 4.033, "c": 19.538}, "sites": [["Zn", "3a", 0, 0, 0], ["In", "3a", 0, 0, 0.4977], ["P", "3a", 0, 0, 0.1196], ["S", "3a", 0, 0, 0.6279]], "relaxed_in": "r²SCAN", "starting_structure": "a calculated one from the Alexandria database"}, "ground_state": {"method": "r²SCAN", "program": "dft", "energy_above_hull_meV_per_atom": 67, "magnetic_order": "none"}, "notes_on_the_results": {"notes": ["Every transition is moved up by 0.45 eV, which makes the least direct gap 1.70 eV, as in HSE06. That is also its band gap.", "The transition across r²SCAN's least direct gap, at Γ, is allowed: its Kane energy 2|p|²/m is 3.19 eV, as a mean over polarisations (4.8 across c and 0.00 along c). That is summed over the 2 transitions within about 0.03 eV of the lowest.", "Some polarisation reaches 1 per μm at 1.76 eV, and at 2.19 eV all of them do, a spread of 0.43 eV. By axis, it is first reached at 1.76 eV across c and 2.19 eV along c.", "Up to 9 eV, the mean ε₂, smoothed, has a peak of 13 at 6.0 eV.", "Light of 589 nm lies above the direct gap, so the index there is the real part of a complex one, which we haven't tested and which can change fast with the wavelength. The mean index rises by 0.1263 from 656 to 486 nm, for an Abbe number of 14.9, which doesn't count, since the crystal absorbs at or near those wavelengths.", "Sunlight (AM1.5G) offers 22.5 mA/cm² above the band gap of 1.70 eV, of which a film 500 nm thick on a mirror, with no reflection at its front, absorbs 17.8. With only the radiative loss of a perfect absorber with that gap, a film's efficiency would be 22.9%."]}, "run_times": {"this_property": ["HSE06 single point (4 atoms, 196 k-points): 8 s on 16 vCPUs (AMD EPYC).", "r²SCAN single point with independent-particle optics, 2 runs (4 atoms, 196 k-points): 6 s (1 k-point for the optics, 7 empty bands) and 34 s (18 empty bands) on 4 vCPUs (AMD EPYC).", "Together these used 4.8 vCPU-minutes."]}}